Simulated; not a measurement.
{"formula": "Sc3Ag4Al2", "space_group": "C2/m", "property": "relaxed structure and formation energy", "method": {"name": "r²SCAN", "program": "dft", "known_error": "On alloys and other crystals with few anions or none in our tests, it missed measured formation enthalpies by 0.05 eV per atom and volumes by 1.5% on average. Its competing phases and elements may have used any of our builds. Put on one zero, their energies agreed within 0.13 meV per atom in nine of ten, but about one magnetic run in fifty ended in another state."}, "notes": ["A learned potential took the relaxation's first steps, and DFT finished it. No distortion of lower symmetry was looked for, except any that an order of spins or orbitals brings, so the crystal may be unstable against one.", "The hull is built from a list of measured and predicted phases of these elements, in the same method. Most of those were relaxed by a learned potential and then loosely by DFT, which in a few left the potential's cell as it was.", "In our tests the cohesive energies of 22 transition metals missed by 0.4 eV per atom on average, and a compound carries its elements' errors in proportion.", "The states at the Fermi level are averaged over about 0.1 eV.", "A label such as Sc1 counts that element's sites, in the structure's order.", "The formation energy is relative to hcp Sc (ferromagnetic in r²SCAN, unlike the real metal; the moments lower that metal by about 40 meV per Sc atom), fcc Ag and fcc Al.", "Our list of phases has no other structure of this formula, so none was compared."], "structure": {"cell": {"a": 10.165, "b": 4.541, "c": 8.506, "beta": 120.2}, "sites": [["Sc", "2a", 0, 0, 0], ["Sc", "4i", 0.3386, 0, 0.3255], ["Ag", "4i", 0.0698, 0, 0.3966], ["Ag", "4i", 0.2863, 0, 0.9413], ["Al", "4i", 0.3787, 0, 0.7091]], "relaxed_in": "r²SCAN", "before_relaxation": {"source": "a calculated one from the Alexandria database", "space_group": "C2/m", "cell": {"a": 10.181, "b": 4.602, "c": 8.59, "beta": 121.36}, "sites": [["Sc", "2a", 0, 0, 0], ["Sc", "4i", 0.3366, 0, 0.329], ["Ag", "4i", 0.0652, 0, 0.3917], ["Ag", "4i", 0.2874, 0, 0.9423], ["Al", "4i", 0.3833, 0, 0.7135]]}}, "values": {"formation_energy_eV_per_atom": -0.304, "energy_above_hull_meV_per_atom": 70, "cohesive_energy_eV_per_atom": 3.72, "band_gap_eV": 0.0, "states_at_fermi_level_per_eV_per_atom": 0.57, "unenhanced_sommerfeld_coefficient_mJ_per_K2_per_mol_of_atoms": 1.35, "density_g_per_cm3": 6.07, "volume_Å3_per_atom": 18.85, "magnetic_order": "none", "dimensions_of_bonding": 3, "is_polar": false, "nearest_neighbours_Å": {"Ag–Al": 2.58, "Sc–Ag": 3.0}, "neighbours": {"Sc1": "8 Ag (4 at 3.01, 2 at 3.08 and 2 at 3.19 Å), 4 Al at 3.12 Å and 2 Sc at 3.15 Å", "Sc2": "8 Ag at 3.00 to 3.10 Å, 4 Al (1 at 3.03 and 3 at 3.08 Å) and 2 Sc at 3.13 and 3.15 Å", "Ag1": "3 Al (2 at 2.59 and 1 at 2.92 Å), 2 Ag at 2.76 and 3.30 Å and 6 Sc (2 at 3.07, 2 at 3.08 and 2 at 3.10 Å)", "Ag2": "2 Al at 2.58 and 3.20 Å, 3 Ag (2 at 2.73 and 1 at 3.30 Å) and 6 Sc at 3.00 to 3.19 Å", "Al": "5 Ag (3 at 2.58 to 2.59 and 2 at 2.92 to 3.20 Å) and 6 Sc (1 at 3.03, 3 at 3.08 and 2 at 3.12 Å)"}, "shortest_distances_of_other_pairs_Å": {"Al–Al": 3.91}, "lowest_mixture_of_other_formulas": [{"formula": "ScAg2", "space_group": "I4/mmm", "share_of_atoms": 0.556, "formation_energy_eV_per_atom": -0.292, "structure_is_from": "the Materials Project"}, {"formula": "Sc2AgAl3", "space_group": "P6_3/mmc", "share_of_atoms": 0.444, "formation_energy_eV_per_atom": -0.475, "structure_is_from": "our own calculations"}], "energy_above_that_mixture_meV_per_atom": 70}, "notes_on_the_results": {"notes": ["No lower state came from starting with parallel or opposed spins. The first, coarse run had moments, which died in the relaxation."]}, "run_times": {"relaxation_and_ground_state": ["The learned potential PET-MAD, first guess at the structure, which DFT may not use (9 atoms): 17 s on 4 vCPUs (AMD EPYC).", "r²SCAN single point, 4 runs (9 atoms): from 10 s (200 k-points, light settings) to 18 s (60 k-points, spin-polarised) on 4 vCPUs (AMD EPYC), summing to 56 s.", "r²SCAN single point, 9 runs: from 7 s (9 atoms, 200 k-points, spin-polarised, light settings) to 25 s (18 atoms, 120 k-points, spin-polarised, light settings) on 16 vCPUs (AMD EPYC), summing to 1.9 min.", "r²SCAN relaxation, 3 runs (9 atoms): from 17 s (576 k-points, 4 steps) to 24 s (240 k-points, spin-polarised, 6 steps) on 16 vCPUs (AMD EPYC), summing to 63 s.", "r²SCAN single point with band energies (9 atoms, 288 k-points, bands at 377 k-points): 14 s on 16 vCPUs (AMD EPYC).", "Together these used 55 vCPU-minutes."]}}